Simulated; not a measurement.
{"formula": "RbYO2", "space_group": "R-3m", "property": "dielectric response", "method": {"name": "r²SCAN perturbation theory, at 0 K", "program": "dft", "known_error": "In our tests against measurements, in r²SCAN, electronic permittivities of main-group and closed-shell compounds were typically 4% too high (65 crystals), and static ones under 20 were 4% off (85, mostly measured at room temperature)."}, "notes": ["The indices and the reflectance, at normal incidence, hold well below the gap and above the vibrations, and the polarisability is by Clausius and Mossotti's relation. A single permittivity is a mean over directions, and the single index and the reflectance follow from the mean electronic permittivity. The principal indices are listed lowest first, and the birefringence is their spread.", "Tensors have x along a and y in the plane of a and b, and a Born tensor is that of the atom at its site's listed position, with a row for each direction of the field.", "The listed frequencies are harmonic, at Γ and transverse, with each degenerate set given once. Stability away from Γ wasn't calculated.", "The remaining notes are on the crystal's structure and ground state.", "The gap in r²SCAN is typically 20 to 30% too narrow, by our tests."], "structure": {"cell": {"a": 3.482, "c": 19.517}, "sites": [["Rb", "3a", 0, 0, 0], ["Y", "3b", 0, 0, 0.5], ["O", "6c", 0, 0, 0.2253]], "relaxed_in": "r²SCAN", "starting_structure": "a calculated one from the Materials Project"}, "values": {"static_permittivity": 14.1, "electronic_permittivity": 3.44, "ionic_permittivity": 10.6, "refractive_index": 1.86, "principal_refractive_indices": [1.79, 1.888, 1.888], "birefringence": 0.097, "reflectance_below_the_gap": 0.09, "electronic_polarisability_Å3_per_formula_unit": 7.32, "static_permittivity_tensor": [[16.1, 0, 0], [0, 16.1, 0], [0, 0, 9.9]], "electronic_permittivity_tensor": [[3.56, 0, 0], [0, 3.56, 0], [0, 0, 3.21]], "born_charges_e": [{"site": "Rb", "mean": 1.27, "tensor": [[1.07, 0, 0], [0, 1.07, 0], [0, 0, 1.66]]}, {"site": "Y", "mean": 3.57, "tensor": [[4.1, 0, 0], [0, 4.1, 0], [0, 0, 2.51]]}, {"site": "O", "mean": -2.42, "tensor": [[-2.58, 0, 0], [0, -2.58, 0], [0, 0, -2.09]]}], "infrared_active_frequencies_cm-1": [76, 155, 249, 362], "permittivity_that_each_adds": [0.42, 1.28, 7.96, 0.95], "other_optical_frequencies_cm-1": [349, 476], "highest_polar_longitudinal_frequency_cm-1": 521}, "ground_state": {"method": "r²SCAN", "program": "dft", "energy_above_hull_meV_per_atom": 0, "magnetic_order": "none"}, "notes_on_the_results": {"notes": ["Of the 10.6 that the ions add to the mean permittivity, 7.96 comes from the vibration at 249 cm⁻¹ (kinetic energy 78% O and 22% Y), 1.28 from that at 155 cm⁻¹ (57% Rb, 22% O and 21% Y) and 0.95 from that at 362 cm⁻¹ (63% O and 36% Y). The lowest vibration that adds 0.1 or more is at 76 cm⁻¹ (58% Rb and 35% Y), and adds 0.42. The polar vibrations' mean frequency, weighted by what each adds and taken over inverse squares, is 202 cm⁻¹.", "The lowest optical vibration's kinetic energy is 58% Rb and 35% Y, and the highest one's 100% O.", "The structure's symmetry forbids piezoelectricity."]}, "run_times": {"this_property": ["r²SCAN DFPT Γ-point phonons, permittivity and Born charges with their ground state (4 atoms, 196 k-points, further k-points of its own for the field's response): 11 s on 4 vCPUs (AMD EPYC 9R45)."]}}